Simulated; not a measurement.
{"formula": "Mg2Ir5B2P", "space_group": "P4/mbm", "property": "plasma frequency and Fermi velocity", "method": {"name": "r²SCAN", "program": "The DFT code and BoltzTraP2 26.3.1", "known_error": "In our tests on 28 metals, its plasma frequencies missed the measured ones by 13% in the median and were mostly too high, most of all in the magnets Fe and FeSn, at 1.7 and 2.6 times the measured."}, "notes": ["BoltzTraP2 interpolated the bands from 3720 irreducible k-points. The sums over the Fermi surface are at 300 K, without spin–orbit coupling. The plasma frequency is Drude's, unscreened. All electrons are taken to have one mean free path λ, which isn't calculated. Correlations that make electrons heavier are left out."], "structure": {"cell": {"a": 9.286, "c": 2.925}, "sites": [["Mg", "4g", 0.1741, 0.6741, 0], ["Ir", "2c", 0, 0.5, 0.5], ["Ir", "8j", 0.0731, 0.2089, 0.5], ["B", "4g", 0.3735, 0.8735, 0], ["P", "2a", 0, 0, 0]], "relaxed_in": "r²SCAN", "starting_structure": "a calculated one from the Open Quantum Materials Database"}, "values": {"plasma_frequency_eV": 4.17, "rms_fermi_velocity_1e5_m_per_s": 5.42, "resistivity_times_mean_free_path_1e-16_ohm_m2": 17.0, "lowest_plasma_frequency_eV": 3.3, "highest_plasma_frequency_eV": 5.52, "resistivity_times_mean_free_path_along_best_axis_1e-16_ohm_m2": 10.1, "resistivity_times_mean_free_path_along_worst_axis_1e-16_ohm_m2": 25.8}, "ground_state": {"method": "r²SCAN", "program": "dft", "energy_above_hull_meV_per_atom": 8, "magnetic_order": "none"}, "notes_on_the_results": {"notes": ["The plasma frequency is 3.30 eV in the ab plane and 5.52 along c, with a root mean square of 4.17. On their own k-mesh, these sums have 0.29 states per eV and atom at the Fermi level.", "The resistivity times λ is 25.8 × 10⁻¹⁶ Ω m² in the ab plane and 10.1 along c, with a harmonic mean of 17.0."]}, "run_times": {"this_property": ["r²SCAN single point with band energies, 15 runs (20 atoms, 162 k-points): from 12 s (bands at 45 k-points) to 60 s (bands at 930 k-points) on 16 vCPUs (AMD EPYC), summing to 8.9 min.", "BoltzTraP2, band interpolation and Boltzmann transport, 5 runs (20 atoms, 7 bands): from 4 s (45 irreducible k-points) to 16 s (1,408 irreducible k-points) on 4 vCPUs (AMD EPYC), summing to 39 s.", "BoltzTraP2, band interpolation and Boltzmann transport (20 atoms, 7 bands, 3,720 irreducible k-points): 2.0 min on 32 vCPUs (AMD EPYC).", "Together these used 3.5 vCPU-hours."]}}